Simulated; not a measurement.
{"formula": "PmCuOS", "space_group": "P4/nmm", "property": "refractive index and optical absorption", "method": {"name": "r²SCAN by independent particles, moved to HSE06's gap, without excitons, local fields, phonons or spin–orbit coupling", "program": "our DFT code", "known_error": "We have no test with 4f electrons held in the core, and in our tests on 54 other crystals with direct gaps over 1.2 eV, it missed the refractive index measured below the gap by 3% on average."}, "notes": ["The 4f electrons of Pm are held in the core, so every transition from or to them is missing, and the real crystal can absorb light below these onsets.", "The onsets share the error of HSE06's gap. In our tests on 80 compounds of Cu or Ag, HSE06 missed the measured gap by 0.35 eV on average, and was usually too narrow.", "The remaining notes are on the crystal's structure and ground state.", "Pm is calculated as trivalent, with its 4f electrons held in the core, so their moment and levels are left out. Its PAW file is pslibrary's, regenerated with an added f projector that was set by agreement with VASP.", "r²SCAN puts Cu's and Ag's filled d levels too high, so such a compound's gap is typically 0.6 to 1.1 eV too narrow, and can close."], "structure": {"origin_choice": 2, "cell": {"a": 3.901, "c": 8.426}, "sites": [["Pm", "2c", 0.25, 0.25, 0.3559], ["Cu", "2a", 0.75, 0.25, 0], ["O", "2b", 0.75, 0.25, 0.5], ["S", "2c", 0.25, 0.25, 0.8341]], "relaxed_in": "r²SCAN", "starting_structure": "a calculated one from the Open Quantum Materials Database"}, "values": {"refractive_index_at_long_wavelengths": 2.48, "electronic_permittivity": 6.17, "refractive_index_at_589_nm": 2.62, "refractive_index_at_589_nm_by_polarisation": {"across c": 2.67, "along c": 2.52}, "birefringence_at_long_wavelengths": 0.114, "birefringence_at_589_nm": 0.149, "abbe_number": 14, "onset_of_direct_absorption_at_1_per_μm_eV": 2.9, "onset_above_band_gap_eV": 0.06, "onset_of_direct_absorption_at_10_per_μm_eV": 3.73, "direct_absorption_at_589_nm_per_μm": 0, "efficiency_of_an_ideal_solar_cell_0.5_μm_thick_by_direct_absorption_percent": 5.4}, "ground_state": {"method": "r²SCAN", "program": "our DFT code", "energy_above_hull_meV_per_atom": 11, "magnetic_order_without_4f_moments": "none"}, "notes_on_the_results": {"notes": ["Every transition is moved up by 0.78 eV, which makes the least direct gap 2.85 eV, as in HSE06. That is also its band gap.", "The transition across r²SCAN's least direct gap, at Γ, is allowed: its Kane energy 2|p|²/m is 1.63 eV, as a mean over polarisations (2.5 across c and 0.00 along c). That is summed over the 2 transitions within about 0.03 eV of the lowest.", "Some polarisation reaches 1 per μm at 2.88 eV, and at 3.28 eV all of them do, a spread of 0.41 eV. By axis, it is first reached at 2.88 eV across c and 3.28 eV along c.", "Up to 10 eV, the mean ε₂, smoothed by 0.1 eV, has 5 peaks, of which the lowest in energy and the most prominent are 6.9 at 5.0 eV, 6.3 at 6.4 eV, 9.0 at 7.3 eV and 8.9 at 8.3 eV.", "Sunlight (AM1.5G) offers 2.8 mA/cm² above the band gap of 2.85 eV, of which a film 500 nm thick on a mirror, with no reflection at its front, absorbs 2.3. With only the radiative loss of a perfect absorber with that gap, a film's efficiency would be 5.4%."]}, "run_times": {"this_property": ["Our DFT code, HSE06 single point with band energies (8 atoms, 64 k-points, bands at 2 k-points): 37 s on 16 vCPUs (Intel Xeon).", "Our DFT code, r²SCAN single point with independent-particle optics (8 atoms, 128 k-points, 79 bands, k·p interpolation between the k-points): 61 s on 4 vCPUs (Intel Xeon).", "Our DFT code, r²SCAN single point with independent-particle optics (8 atoms, 128 k-points, 1 k-point for the optics, 23 empty bands): 10 s on 4 vCPUs (Intel Xeon).", "Together these used 15 vCPU-minutes."]}}